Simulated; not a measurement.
{"formula": "Rb3ZnF6", "space_group": "I4/m", "property": "magnetic ground state among collinear orders", "method": {"name": "r²SCAN", "program": "dft", "known_error": "On oxides and halides that come out as metals without a U in our tests, it told rightly whether a magnet has a net moment or is an antiferromagnet in 25 of 44, and gave moments to 32 of 38 that have no magnetic order. Its competing phases and elements may have used any of our builds. Put on one zero, their energies agreed within 0.13 meV per atom in nine of ten, but about one magnetic run in fifty ended in another state."}, "notes": ["The moments are spins alone, and a site's is that within a sphere whose radius is about 0.4 of its atom's shortest bond.", "A label such as F2 counts that element's sites, in the structure's order.", "Without a U, r²SCAN can turn an insulating oxide or halide with moments into a metal.", "r²SCAN can give a metal moments that are too large, or that the real one lacks, and can choose the wrong order."], "caution": "Some of these results are doubtful; see the notes after them.", "structure": {"cell": {"a": 6.184, "c": 9.441}, "sites": [["Rb", "2a", 0, 0, 0], ["Rb", "4d", 0, 0.5, 0.25], ["Zn", "2b", 0, 0, 0.5], ["F", "4e", 0, 0, 0.2833], ["F", "8h", 0.2236, 0.3687, 0]], "relaxed_in": "r²SCAN", "starting_structure": "a calculated one from the Alexandria database"}, "values": {"magnetic_order": "ferromagnetic", "kind_of_order_is_decided_in_this_method": false, "net_moment_μB_per_formula_unit": 1.0, "magnetisation_T": 0.065, "site_moments_μB": {"Zn": 0.3, "F2": 0.15, "F1": 0.04}, "spin_polarisation_at_fermi_level_percent": -100, "whole_band_gap_of_the_insulating_spin_eV": 6.58, "list_of_orders": [{"order": "parallel spins", "energy_meV_per_magnetic_atom": 0}, {"order": "spins opposed in none of the Zn–Zn pairs at 6.18 Å and all at 6.43 Å", "energy_meV_per_magnetic_atom": 0.5}, {"order": "spins opposed in all of the Zn–Zn pairs at 6.18 Å and half at 6.43 Å", "energy_meV_per_magnetic_atom": 2.8}, {"order": "spins opposed in half of the Zn–Zn pairs at 6.18 Å and half at 6.43 Å", "energy_meV_per_magnetic_atom": 12.7}]}, "ground_state": {"method": "r²SCAN", "program": "dft", "energy_above_hull_meV_per_atom": 12}, "notes_on_the_results": {"notes": ["By their coarse meshes of k-points, the list's energies can be several meV off.", "The polarisation is averaged over about 0.1 eV, and is negative since it favours the minority spin.", "The crystal's relaxation began in space group P-1 with 10 atoms in the primitive cell, and ended within 0.03 Å of the higher symmetry of space group I4/m.", "The magnetic order is undecided, since the lowest states are too close to rank with confidence. One of them has opposed spins and no net moment, and the values are for another.", "This is the lowest state found from five collinear starts. The list's distances and energies, per Zn, are from rougher runs with fewer k-points, on the structure relaxed from parallel spins. With the two compared states relaxed and with the full k-points, the best other state lies 0.4 meV per Zn higher. The list leaves out the state without moments, which lies at +192.", "It is a half-metal, with its gap in the majority spin."]}}